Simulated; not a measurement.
{"formula": "Sc2I3Br", "space_group": "C2/m", "property": "relaxed structure and formation energy", "method": {"name": "r²SCAN+rVV10", "program": "our DFT code", "known_error": "On layered crystals in our tests, it missed measured formation enthalpies by 0.08 eV per atom and volumes by 1.9% on average. Its competing phases and elements may have used any of our builds. Put on one zero, their energies agreed within 0.13 meV per atom in nine of ten, but about one magnetic run in fifty ended in another state."}, "notes": ["The values with spin–orbit coupling rest on a further run, with no atom moved and the spins started along c. All the others leave it out. In our tests on six compounds, our DFT code and VASP differed by 0.01 eV per atom on average in the coupling's effect on the formation energy.", "The hull is built from a list of measured and predicted phases of these elements, in the same method. Most of those were relaxed by a learned potential and then loosely by DFT, which in a few left the potential's cell as it was.", "In our tests the cohesive energies of 22 transition metals missed by 0.4 eV per atom on average, and a compound carries its elements' errors in proportion.", "A label such as Sc1 counts that element's sites, in the structure's order.", "Our list of phases has no other structure of this formula, so none was compared.", "Without a U, the gap in r²SCAN+rVV10 of a compound with moments on an open d shell can be several times too narrow.", "r²SCAN+rVV10 can choose the wrong magnetic order, or give one to a crystal that really has none."], "caution": "Some of these results are doubtful; see the notes after them.", "structure": {"cell": {"a": 17.933, "b": 3.945, "c": 13.478, "beta": 125.73}, "sites": [["Sc", "4i", 0.2447, 0, 0.1009], ["Sc", "4i", 0.2519, 0, 0.6049], ["I", "4i", 0.1303, 0, 0.2011], ["I", "4i", 0.3913, 0, 0.5554], ["I", "4i", 0.3923, 0, 0.0726], ["Br", "4i", 0.1594, 0, 0.7228]], "relaxed_in": "r²SCAN+rVV10", "before_relaxation": {"source": "a calculated one from the Alexandria database", "space_group": "C2/m", "cell": {"a": 19.146, "b": 3.98, "c": 13.683, "beta": 125.96}, "sites": [["Sc", "4i", 0.2439, 0, 0.1181], ["Sc", "4i", 0.2561, 0, 0.6349], ["I", "4i", 0.1232, 0, 0.1867], ["I", "4i", 0.3649, 0, 0.5456], ["I", "4i", 0.372, 0, 0.0657], ["Br", "4i", 0.1552, 0, 0.7153]]}}, "values": {"formation_energy_eV_per_atom": -1.423, "energy_above_hull_meV_per_atom": 6, "cohesive_energy_eV_per_atom": 3.8, "band_gap_eV": 0.22, "gap_is_direct": false, "least_direct_gap_eV": 0.37, "density_g_per_cm3": 4.72, "volume_Å3_per_atom": 32.25, "magnetic_order": "ferrimagnetic", "kind_of_order_is_decided_in_this_method": true, "net_moment_μB_per_formula_unit": 0.0, "formation_energy_with_spin_orbit_eV_per_atom": -1.409, "band_gap_with_spin_orbit_eV": 0.21, "dimensions_of_bonding": 2, "is_polar": false, "nearest_neighbours_Å": {"Sc–Br": 2.78, "Sc–I": 2.89}, "neighbours": {"Sc1": "2 Br at 2.78 Å, 4 I (1 at 2.89, 2 at 2.95 and 1 at 3.05 Å) and 2 Sc at 3.45 Å [ScBr₂I₄ octahedron, angles 82 to 107°]", "Sc2": "1 Br at 2.89 Å, 5 I (1 at 2.94, 2 at 2.95 and 2 at 2.96 Å) and 2 Sc at 3.42 Å [ScBrI₅ octahedron, angles 82 to 109°]", "I1": "3 Sc (2 at 2.96 and 1 at 3.05 Å)", "I2": "3 Sc (1 at 2.94 and 2 at 2.95 Å)", "I3": "3 Sc (1 at 2.89 and 2 at 2.95 Å)", "Br": "3 Sc (2 at 2.78 and 1 at 2.89 Å)"}, "lowest_mixture_of_other_formulas": [{"formula": "Sc12I25", "space_group": "P-1", "share_of_atoms": 0.74, "formation_energy_eV_per_atom": -1.326, "structure_is_from": "the Materials Project"}, {"formula": "ScBr2", "space_group": "R3m", "share_of_atoms": 0.16, "formation_energy_eV_per_atom": -1.782, "structure_is_from": "Alexandria"}, {"formula": "Sc2Br3", "space_group": "C2/m", "share_of_atoms": 0.1, "formation_energy_eV_per_atom": -1.622, "structure_is_from": "Alexandria"}], "energy_above_that_mixture_meV_per_atom": 6}, "notes_on_the_results": {"notes": ["DFT reaches this structure both by itself and after a learned potential has taken the relaxation's first steps. No distortion of lower symmetry was looked for, except any that an order of spins or orbitals brings, so the crystal may be unstable against one.", "The crystal's relaxation moved far from the starting structure.", "Through its 4 I and 2 Br, Sc1 shares edges with 6 Sc. Through its 5 I and 1 Br, Sc2 shares edges with 6 Sc.", "The strongest bonds, judged by their lengths, form layers, and the shortest contact between those is I–I at 4.06 Å.", "The formation energy is relative to hcp Sc (ferromagnetic in r²SCAN+rVV10, unlike the real metal; the moments lower that metal by about 40 meV per Sc atom), solid I₂ and solid Br₂.", "Its opposed Sc moments are equal, as in an antiferromagnet, and it counts as ferrimagnetic only because no symmetry relates their sites.", "The band gap runs from the top of the valence bands at a point near k = (0.93, 0.13, −0.1) in the spin of the positive moments to the bottom of the conduction bands at a point near k = (0.92, 0.12, 0.07) in the other. At their nearest, the two edges' k-points lie 0.07 Å⁻¹ apart. The least direct gap within one spin lies at a point near k = (0.98, 0.13, 0.02). Here k is in the reciprocal axes of the conventional cell.", "Spin–orbit coupling changes the gap by at most a third, and on average narrows the direct gaps by under a third of the least one, so the bands are taken not to be inverted by it."]}, "run_times": {"relaxation_and_ground_state": ["The learned potential PET-MAD, first guess at the structure, which DFT may not use (12 atoms): 12 s on 4 vCPUs (Intel Xeon).", "Our DFT code, r²SCAN+rVV10 single point, 3 runs (12 atoms): from 24 s (54 k-points, light settings) to 71 s (24 k-points, spin-polarised) on 4 vCPUs (Intel Xeon), summing to 2.0 min.", "Our DFT code, r²SCAN+rVV10 single point, 30 runs (spin-polarised): from 6 s (12 atoms, 54 k-points, light settings) to 70 s (48 atoms, 32 k-points, light settings) on 16 vCPUs, summing to 11 min.", "Our DFT code, r²SCAN+rVV10 relaxation, 5 runs (spin-polarised): from 11 s (12 atoms, 36 k-points, 2 steps) to 38 s (12 atoms, 54 k-points, 8 steps) on 16 vCPUs, summing to 1.9 min.", "Our DFT code, r²SCAN+rVV10 relaxation (12 atoms, 48 k-points, spin-polarised, 8 steps): 4.4 min on 16 vCPUs (Intel Xeon).", "Our DFT code, r²SCAN+rVV10 single point, 3 runs (12 atoms, 54 k-points, spin-polarised, light settings): 23 s to 3.9 min each on 16 vCPUs, summing to 6.2 min.", "Our DFT code, r²SCAN+rVV10 single point with band energies, 4 runs (12 atoms, spin-polarised): from 11 s (120 k-points, bands at 42 k-points) to 41 s (120 k-points, bands at 15 k-points) on 16 vCPUs, summing to 83 s.", "Our DFT code, r²SCAN+rVV10+SOC single point with band energies, 2 runs (12 atoms, 40 k-points): 18 s (bands at 20 k-points) and 77 s (with a search for the band edges over many further k-points) on 16 vCPUs.", "Together these used 7.1 vCPU-hours."]}}